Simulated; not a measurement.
{"material": "amorphous SiO₂/largely crystalline HfO₂ with an oxide layer of 75% Sc and 25% V", "family": "dipole layers between amorphous silica and largely crystalline hafnia", "design": {"dopant": "V", "codopant": "Sc", "share": 75}, "added_cations_1e14_per_cm2": {"Sc": 5.44, "V": 1.81}, "method": "Learned potentials made this structure. NEP89 quenched the two films, and PET-MAD relaxed them, and then, with every mass set to 25 u, melted the middle of the stack at 5000 K, held it at 3200 K for 4.5 ps, cooled it to 1400 K in 9 ps and then to 100 K, and relaxed it. r²SCAN at 500 eV (PAW, Γ point, dipole correction) then relaxed it for up to 12 steps, towards 0.12 eV/Å. Atoms tagged 0 stayed where the potentials put them, and those tagged 2 moved as one body. The undoped stacks' and crystalline oxides' values were calculated beforehand in the DFT code, with the same PAW files. A threshold shift is the vacuum step of a blank, which is the same stack with a layer of HfO₂, less this stack's.", "check_against_measurements": "This method missed its check: for six elements, differences between mean shifts were 0.32 V off, where 0.25 was allowed and predicting no change gives 0.44. That supports a large change's direction, and not its size. The other quantities are unchecked. Measured with Sc alone, in other stacks: −0.05 V for a whole film of its oxide, with fixed charge taken out (Adachi et al., ECS Transactions 11(4), 157, 2007). No measured shift was compared for V.", "limits": "There is no silicon channel, gate metal or fixed charge, and the layer was put at the interface by hand. The potentials have no explicit long-range electrostatics. PET-MAD's energies favour large dipoles more than r²SCAN's do, so it probably exaggerates differences between layers. The slab's free faces can set its gap. The melt's height is fixed by an assumed volume for each oxide, which the added thickness mostly repeats.", "note": "This is one small glass. Its step scatters from glass to glass by 0.6 to 1.2 V, depending on the layer, so only the mean of many is a prediction. A state's shares are as the DFT code divides it among the atoms, and another division would give other shares.", "zero_of_the_shifts": "The blank only adds HfO₂ to HfO₂, which should shift nothing, yet its vacuum step lies 0.26 ± 0.05 V from that of the stack with no layer, for an unknown cause. So the zero of these shifts is unsure by about that much, and those from the blank were mostly more negative than the measured ones. This layer's mean shift is negative from the blank and positive from the stack with no layer, so the calculation doesn't show which way it moves a threshold.", "threshold_shift_of_all_cells_V": {"mean": -0.195, "standard_error": 0.083, "cells": 126, "mean_from_the_stack_with_no_layer": 0.074}, "r2SCAN": {"vacuum_step_hafnia_less_silica_eV": 1.812, "slab_gap_eV": 0.592, "highest_filled_state_shares": {"O": 0.96, "Si": 0.0, "Hf": 0.04, "V": 0.0, "Sc": 0.0}, "lowest_empty_state_shares": {"O": 0.26, "Si": 0.03, "Hf": 0.0, "V": 0.71, "Sc": 0.0}, "threshold_shift_V": -2.696, "largest_force_left_eV_per_angstrom": 0.097, "dopants": {"Sc": {"effective_coordination_number": 4.52, "oxygen_bond_angstrom": 2.036, "share_of_its_oxygens_on_Si": 0.32, "share_of_its_oxygens_on_Hf": 0.6}, "V": {"effective_coordination_number": 4.1, "oxygen_bond_angstrom": 1.734, "share_of_its_oxygens_on_Si": 0.33, "share_of_its_oxygens_on_Hf": 0.33}}, "Si_O_Si_bridges": 42, "oxygens_on_one_Si": 11, "O_O_bonds": 0}, "structure_from_the_learned_potentials": {"cell_angstrom": [10.5, 10.5, 29.0], "elements": "O Si O O O O Si O O O Si O O Si O O Si Si Si O O Si O O O Si Si O Si O O O Si O O Si Si O O Si O Si O Si O O O O Si Si O O Si O O Si O O Si O O O O O O O Si O O O Si O O O Hf O O O O O Hf O O Hf O O Hf O O O Hf O O O Hf O O O Hf O Hf O O O O O O O O O O O Hf O O Hf Hf Hf O O Hf O O Hf Hf Hf Hf Hf Hf Hf O O O Hf Hf Hf O O O O O O Hf O O O O O V Sc O O Sc O O O O O O Sc Sc V O O Sc Sc", "tags": "0100100010110011011101001011001101001001100010000001001000010111011011111122122211121122122121122121112221121222221121222221212221111111211112121111111111111111111111", "positions_angstrom": [[7.891, 5.193, 6.415], [7.736, 2.494, 11.3], [6.822, 0.282, 8.145], [1.609, 0.13, 8.096], [3.362, 2.846, 18.348], [0.536, 1.276, 5.974], [8.693, 3.921, 7.079], [8.406, 7.182, 8.116], [6.202, 9.357, 12.768], [0.491, 7.145, 8.009], [8.368, 4.998, 9.981], [7.93, 1.748, 9.875], [2.058, 3.404, 5.465], [9.74, 7.282, 9.055], [9.477, 6.153, 10.194], [6.915, 8.876, 10.106], [4.563, 2.6, 8.354], [6.479, 1.669, 15.919], [3.932, 2.419, 14.316], [6.839, 5.475, 9.736], [5.439, 8.671, 7.848], [10.116, 8.515, 11.566], [3.94, 5.146, 5.327], [1.858, 6.798, 5.736], [2.925, 8.75, 9.3], [4.308, 0.776, 6.025], [5.751, 5.994, 10.812], [0.119, 10.074, 11.986], [6.03, 9.64, 8.999], [7.02, 7.79, 5.942], [2.978, 9.807, 11.867], [6.187, 2.49, 11.667], [7.302, 1.797, 8.411], [10.026, 8.611, 9.919], [4.41, 7.724, 5.581], [0.564, 7.515, 6.412], [7.018, 8.486, 11.744], [9.622, 7.086, 5.785], [4.414, 2.258, 5.276], [4.736, 3.192, 11.424], [8.602, 8.44, 12.104], [1.221, 1.483, 8.898], [6.127, 2.892, 8.452], [3.434, 6.524, 6.062], [4.934, 4.8, 11.482], [3.928, 3.719, 7.399], [5.436, 10.142, 5.668], [4.317, 1.161, 7.617], [8.194, 6.815, 6.536], [3.628, 3.622, 5.81], [8.135, 2.38, 7.127], [7.921, 2.505, 15.791], [0.884, 2.815, 6.394], [3.536, 6.479, 7.672], [10.452, 1.688, 9.863], [1.424, 10.497, 6.474], [8.848, 4.271, 8.64], [2.868, 0.084, 5.737], [5.616, 8.594, 6.232], [8.364, 3.988, 11.235], [0.703, 9.109, 6.155], [6.49, 6.936, 11.851], [3.85, 2.789, 12.704], [4.808, 10.3, 9.852], [10.112, 3.799, 6.306], [4.137, 2.832, 9.931], [3.831, 7.54, 8.844], [1.507, 2.741, 7.911], [4.662, 6.902, 9.996], [0.686, 7.508, 12.128], [3.238, 10.132, 10.337], [2.366, 1.003, 10.044], [3.027, 6.08, 14.799], [6.63, 0.122, 15.558], [10.112, 0.693, 22.194], [8.365, 10.077, 21.907], [7.344, 8.603, 19.358], [6.613, 9.755, 23.719], [8.363, 7.354, 21.715], [8.36, 2.104, 21.708], [8.509, 6.776, 19.358], [0.389, 5.8, 14.817], [0.162, 5.826, 17.342], [4.861, 8.608, 23.296], [8.54, 5.103, 15.465], [4.914, 9.771, 18.983], [1.361, 8.61, 23.3], [1.361, 4.831, 21.91], [5.356, 4.988, 17.125], [4.861, 10.078, 21.904], [8.361, 3.355, 23.294], [6.816, 0.869, 19.983], [8.362, 4.829, 21.908], [0.542, 0.731, 15.463], [4.48, 6.592, 16.085], [3.113, 2.062, 23.663], [3.116, 7.314, 23.672], [10.3, 6.088, 20.011], [6.612, 5.942, 22.198], [10.102, 0.444, 20.138], [3.467, 9.214, 17.577], [1.531, 10.476, 17.76], [4.859, 4.83, 21.908], [6.608, 7.314, 23.667], [6.611, 2.063, 23.661], [5.456, 2.438, 14.862], [3.061, 5.759, 20.018], [4.858, 7.355, 21.712], [8.794, 1.854, 18.475], [4.859, 2.104, 21.708], [10.108, 2.061, 23.666], [1.361, 10.079, 21.907], [3.111, 0.693, 22.192], [1.358, 7.357, 21.717], [6.083, 7.078, 15.145], [7.633, 2.831, 19.764], [8.363, 8.607, 23.298], [4.191, 4.559, 18.778], [3.11, 9.756, 23.72], [1.358, 2.106, 21.71], [4.86, 3.355, 23.293], [10.113, 9.754, 23.723], [10.109, 7.312, 23.676], [1.512, 6.668, 18.861], [10.111, 5.945, 22.201], [1.358, 10.014, 19.721], [1.36, 3.357, 23.296], [6.613, 0.692, 22.192], [3.11, 5.945, 22.2], [5.447, 7.996, 19.736], [6.135, 1.962, 17.475], [6.578, 6.272, 20.07], [8.154, 4.511, 18.832], [8.597, 10.194, 19.026], [4.776, 1.38, 18.935], [9.605, 1.809, 16.598], [6.611, 4.503, 23.721], [4.608, 7.389, 18.059], [0.677, 3.027, 16.796], [10.009, 8.581, 18.993], [2.495, 8.402, 19.441], [10.111, 4.502, 23.724], [0.382, 9.309, 16.33], [3.109, 4.503, 23.723], [2.976, 0.634, 20.068], [1.413, 8.959, 14.535], [2.961, 3.291, 15.291], [8.755, 1.67, 12.271], [9.547, 6.312, 16.078], [2.308, 1.714, 16.586], [1.744, 7.976, 17.1], [3.904, 0.641, 17.178], [7.329, 4.74, 17.023], [5.687, 3.336, 19.555], [9.208, 10.326, 17.097], [4.155, 8.665, 15.779], [9.546, 7.962, 15.572], [8.159, 6.614, 17.4], [3.243, 0.957, 14.512], [1.895, 0.02, 13.455], [1.653, 4.755, 16.028], [10.332, 1.253, 11.616], [0.956, 1.906, 12.558], [2.731, 5.48, 17.546], [5.901, 9.01, 14.734], [1.538, 7.083, 13.904]]}, "structure_after_r2SCAN": {"cell_angstrom": [10.5, 10.5, 29.0], "elements": "O Si O O O O Si O O O Si O O Si O O Si Si Si O O Si O O O Si Si O Si O O O Si O O Si Si O O Si O Si O Si O O O O Si Si O O Si O O Si O O Si O O O O O O O Si O O O Si O O O Hf O O O O O Hf O O Hf O O Hf O O O Hf O O O Hf O O O Hf O Hf O O O O O O O O O O O Hf O O Hf Hf Hf O O Hf O O Hf Hf Hf Hf Hf Hf Hf O O O Hf Hf Hf O O O O O O Hf O O O O O V Sc O O Sc O O O O O O Sc Sc V O O Sc Sc", "tags": "0100100010110011011101001011001101001001100010000001001000010111011011111122122211121122122121122121112221121222221121222221212221111111211112121111111111111111111111", "positions_angstrom": [[7.891, 5.193, 6.415], [7.72, 2.499, 11.295], [6.822, 0.282, 8.145], [1.609, 0.13, 8.096], [3.644, 3.03, 18.242], [0.536, 1.276, 5.974], [8.693, 3.921, 7.079], [8.406, 7.182, 8.116], [6.274, 9.508, 12.593], [0.491, 7.145, 8.009], [8.376, 5.006, 9.983], [7.939, 1.758, 9.863], [2.058, 3.404, 5.465], [9.74, 7.282, 9.055], [9.502, 6.146, 10.178], [6.963, 8.86, 10.033], [4.563, 2.6, 8.354], [6.661, 1.75, 15.682], [4.06, 2.38, 14.208], [6.863, 5.515, 9.717], [5.439, 8.671, 7.848], [10.152, 8.576, 11.477], [3.94, 5.146, 5.327], [1.858, 6.798, 5.736], [2.927, 8.766, 9.234], [4.308, 0.776, 6.025], [5.778, 6.037, 10.8], [0.158, 10.126, 11.895], [6.03, 9.64, 8.999], [7.02, 7.79, 5.942], [2.974, 9.747, 11.8], [6.164, 2.49, 11.584], [7.302, 1.797, 8.411], [9.973, 8.667, 9.83], [4.41, 7.724, 5.581], [0.564, 7.515, 6.412], [7.079, 8.527, 11.679], [9.622, 7.086, 5.785], [4.414, 2.258, 5.276], [4.731, 3.229, 11.382], [8.654, 8.459, 12.046], [1.221, 1.483, 8.898], [6.127, 2.892, 8.452], [3.434, 6.524, 6.062], [4.962, 4.833, 11.438], [3.928, 3.719, 7.399], [5.436, 10.142, 5.668], [4.317, 1.161, 7.617], [8.194, 6.815, 6.536], [3.628, 3.622, 5.81], [8.135, 2.38, 7.127], [8.109, 2.542, 15.402], [0.884, 2.815, 6.394], [3.536, 6.479, 7.672], [10.435, 1.686, 9.825], [1.424, 10.497, 6.474], [8.848, 4.271, 8.64], [2.868, 0.084, 5.737], [5.616, 8.594, 6.232], [8.354, 3.991, 11.222], [0.703, 9.109, 6.155], [6.516, 6.995, 11.818], [3.826, 2.836, 12.626], [4.808, 10.304, 9.822], [10.112, 3.799, 6.306], [4.112, 2.874, 9.896], [3.834, 7.552, 8.834], [1.507, 2.741, 7.911], [4.678, 6.924, 9.973], [0.756, 7.547, 11.89], [3.235, 10.136, 10.313], [2.387, 1.027, 10.014], [3.207, 6.092, 14.496], [6.792, 0.178, 15.482], [10.283, 0.743, 21.785], [8.535, 10.127, 21.498], [7.639, 8.538, 18.912], [6.783, 9.805, 23.309], [8.534, 7.403, 21.306], [8.531, 2.153, 21.298], [8.589, 6.578, 18.923], [0.585, 5.713, 14.433], [0.375, 5.871, 16.943], [5.032, 8.657, 22.887], [8.692, 5.111, 15.003], [5.212, 9.864, 18.654], [1.532, 8.659, 22.89], [1.531, 4.88, 21.5], [5.592, 5.106, 16.798], [5.032, 10.128, 21.495], [8.532, 3.404, 22.884], [7.043, 0.915, 19.576], [8.533, 4.878, 21.498], [0.473, 0.569, 14.921], [4.618, 6.678, 15.798], [3.284, 2.112, 23.254], [3.287, 7.363, 23.263], [10.444, 6.213, 19.587], [6.782, 5.992, 21.789], [10.262, 0.482, 19.741], [3.707, 9.374, 17.296], [1.785, 10.608, 17.33], [5.03, 4.88, 21.499], [6.779, 7.364, 23.257], [6.781, 2.112, 23.252], [5.638, 2.422, 14.571], [3.275, 5.897, 19.663], [5.028, 7.404, 21.303], [9.015, 1.844, 18.03], [5.03, 2.154, 21.298], [10.279, 2.111, 23.257], [1.532, 10.129, 21.497], [3.282, 0.743, 21.783], [1.529, 7.406, 21.308], [6.212, 7.163, 14.822], [7.898, 2.841, 19.346], [8.534, 8.656, 22.889], [4.552, 4.766, 18.54], [3.281, 9.805, 23.31], [1.529, 2.156, 21.3], [5.031, 3.404, 22.884], [10.284, 9.803, 23.313], [10.28, 7.361, 23.266], [1.74, 6.778, 18.501], [10.282, 5.994, 21.792], [1.53, 10.084, 19.325], [1.53, 3.406, 22.886], [6.784, 0.741, 21.782], [3.281, 5.994, 21.791], [5.685, 8.094, 19.384], [6.383, 2.27, 17.195], [6.653, 6.226, 19.634], [8.376, 4.525, 18.387], [8.812, 10.205, 18.596], [5.048, 1.497, 18.758], [9.801, 1.766, 16.135], [6.781, 4.552, 23.312], [4.815, 7.472, 17.76], [0.836, 2.998, 16.412], [10.484, 8.795, 18.361], [2.745, 8.523, 19.113], [10.282, 4.552, 23.314], [0.545, 9.264, 16.113], [3.28, 4.552, 23.314], [3.191, 0.716, 19.638], [1.673, 8.88, 14.369], [3.232, 3.309, 15.235], [8.726, 1.676, 12.267], [9.718, 6.288, 15.674], [2.64, 2.009, 16.781], [2.05, 8.007, 16.802], [4.218, 0.828, 16.97], [7.502, 4.626, 16.541], [5.992, 3.444, 19.309], [9.327, 10.312, 16.682], [4.342, 8.766, 15.519], [9.789, 7.924, 15.171], [8.346, 6.579, 16.957], [3.402, 0.926, 14.35], [1.919, 0.051, 13.46], [1.842, 4.808, 15.728], [10.31, 1.298, 11.591], [0.942, 2.023, 12.437], [2.979, 5.53, 17.236], [6.06, 9.108, 14.562], [1.712, 7.076, 13.62]]}, "run_times": ["melt and quench of 2 cells with the learned potential PET-MAD, 64 runs (166 atoms): 2,687 to 6,491 s each on 4 vCPUs (AMD EPYC, Intel Xeon).", "r²SCAN relaxation, 128 runs (166 atoms): 112 to 1,077 s each on 16 vCPUs (AMD EPYC, Intel Xeon).", "HSE06 single point, 4 runs (166 atoms): 555 to 1,062 s each on 16 vCPUs (AMD EPYC, Intel Xeon)."]}